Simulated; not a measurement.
{"fragment": "Mo(CH3NCH2)(N(CH3)2)", "formula": "MoC4H11N2", "face": "tetragonal MoSi₂(112)", "about": "Part of a network of reactions for the thermal atomic layer deposition of MoSi2 on itself. The slab was cut from the crystal at rev-vdW-DF2's lattice (a = 3.215, c = 7.867 Å), and is 8.3 Å thick, with its lowest 57% of atoms held and Si outermost. In rev-vdW-DF2 it had the lowest surface energy of 19 endings of 9 low-index faces that aren't polar, each in its smallest cell, at chemical potentials midway between those of the film's equilibria with its two neighbouring solids. In rev-vdW-DF2's tests of this slab with Cl, CO and an adatom, a finer k-mesh than the energies' moved an energy of adsorption by up to 0.02 eV (1.8%), a wider cell (where the site was the same) by 0.03 eV (2.3%), and more held layers by 0.09 eV (7.4%), where the percentages are of those energies' mean size. Its outer atoms shift off their symmetric places, in patterns that lie within 0.02 eV a cell of one another. The film is taken to be this form of the crystal, though it may grow in another, or be amorphous.", "method": "Plane-wave PAW DFT. rev-vdW-DF2 made the structures and vibrations, from starts that learned potentials proposed, and r²SCAN+rVV10, optB88-vdW and RPBE are single points on those structures. optB88-vdW is close kin to rev-vdW-DF2, so their agreement shows little, and RPBE has no dispersion, so it binds large fragments too weakly. A star marks what is adsorbed. Each fragment is alone in its cell on a clean face, where a film that grows is crowded and rough. Energies are electronic, with no zero-point energy unless they say so. The slab is Mo24Si60, with its lowest 48 atoms held, in a cell of 1.24 nm² by 25 Å, with a dipole correction. Its k-mesh is 2×2 shifted for structures and 3×3 for energies, which are extrapolated from a Gaussian smearing of 0.2 eV. Each energy had a search for lower electronic states. rev-vdW-DF2's also tested for a magnet, and the other methods have spin only where it found one. Free molecules and solids were relaxed in rev-vdW-DF2 too, in cells and meshes of their own, and each method has one cutoff for them and the slab. Atoms count as bonded within 1.22 times the sum of their covalent radii plus 0.1 Å, and hollows of different stacking aren't told apart. Wavenumbers are with the slab held still, so by the reduced mass the stretch of a bond to one of its atoms is too low, by up to about half where that atom is much the lighter.", "search": "The learned potential PET-MAD relaxed 112 starts, which were made by docking it at random sites. It then tried 96 changes to the lowest. Another learned potential relaxed 144 more starts. DFT relaxed 6 of the proposed structures. Its state came from none of those searches' starts, but from a second search or a saddle's descent.", "known_errors": ["Against 9 binding energies of H, O and small molecules on Ru, Rh and Ir, derived from measurements, the mean absolute error was 0.33 eV (29% of the mean size) in rev-vdW-DF2, 0.49 (43%) in r²SCAN+rVV10, 0.33 (29%) in optB88-vdW and 0.29 (25%) in RPBE. In rev-vdW-DF2, all of them were too strong. RPBE's error is mostly that of NH₃ and two alkanes, which it binds too weakly or not at all. In rev-vdW-DF2, 7 differences between them of over 0.2 eV (0.61 on average) were 25% off, and 100% had the right sign. So rev-vdW-DF2 missed our pass mark (0.2 eV and 25%, with differences under 50% off and 85% right in sign). Trends between faces are barely tested. No measured case had a halogen, a precursor or a large ligand, or was on Mo or a compound.", "In all 26 whole reactions that were checked against tabulated enthalpies (of metal halides, carbonyls and RuO₄), all four methods put the way from the gaseous precursor to the film too far uphill, by a mean 1.6 to 1.9 eV a molecule (47% to 57% of the mean size). Their spread doesn't show this error, and how it's shared among the steps is unknown.", "A random 75 early fragments were searched again, about three times as hard and from another seed. In rev-vdW-DF2 that found a state over 0.1 eV lower (3% of a mean formation energy) in 6 of them, by at most 0.8 eV. The larger ones among them had had about 50 to 65 starts on PET-MAD, where later ones have 112."], "first_starts_that_became_something_else_on_PET-MAD": {"Mo(N(CH3)2)* + CH3NCH2*": 3, "Mo(CH3NCH2)* + N(CH3)2*": 2}, "formation_energy_eV": {"reaction": "Mo(solid) + 4 CH4(g) + 2 NH3(g) → Mo(CH3NCH2)(N(CH3)2)* + 5.5 H2(g)", "rev-vdW-DF2": 2.0, "r²SCAN+rVV10": 2.29, "optB88-vdW": 1.89, "RPBE": 4.01, "range": "2.12 eV, 83% of their mean size (0.40 eV without RPBE)", "signs": "agree"}, "in_rev-vdW-DF2": {"bonded": "Mo to 2 Mo and 5 Si; N to 1 Si (×2)", "bonds_to_the_slab_Å": {"Mo1–Si(s)": [2.49, 2.5, 2.53, 2.58, 2.61], "Mo1–Mo(s)": [3.14, 3.28], "N5–Si(s)": [1.83], "N14–Si(s)": [1.85]}, "own_bonds_Å": {"Mo1–C2": 2.21, "Mo1–N5": 2.27, "C2–N5": 1.41, "N5–C6": 1.47, "Mo1–N14": 2.34, "C10–N14": 1.48, "N14–C15": 1.47}, "bader_charge_e": -0.98, "bader_charges_e": {"Mo1": 0.54, "C2": 0.14, "N5": -1.39, "C6": 0.32, "C10": 0.3, "N14": -1.35, "C15": 0.31}, "work_function_eV": {"clean": 4.58, "with_it": 3.62}, "d_band_centre_of_the_bonded_atoms_when_clean_eV": -0.28, "largest_move_of_a_slab_atom_Å": 0.35, "poses_and_their_eV_above_it_on_the_structures_mesh": [["Mo to 2 Mo and 5 Si; N to 1 Si (×2)", 0.0], ["Mo to 2 Mo and 5 Si; C to 1 Si; N to 1 Si", 0.02], ["Mo to 2 Mo and 5 Si; C to 1 Si; N to 1 Si", 0.37], ["Mo to 2 Mo and 5 Si; N to 1 Si", 0.39], ["Mo to 2 Mo and 5 Si; C to 1 Si; N to 1 Si (×2)", 0.43]], "structure_Å": "Mo1 0.00 0.00 0.73; C2 1.32 -0.74 2.34; H3 1.05 -0.47 3.37; H4 2.40 -0.68 2.13; N5 0.64 -1.88 1.85; C6 -0.20 -2.67 2.75; H7 0.42 -3.44 3.24; H8 -0.64 -2.02 3.53; H9 -0.99 -3.17 2.19; C10 -1.64 1.85 2.71; H11 -1.06 1.58 3.61; H12 -2.58 2.33 3.03; H13 -1.06 2.58 2.12; N14 -1.91 0.65 1.90; C15 -2.75 -0.29 2.66; H16 -3.73 0.18 2.90; H17 -2.94 -1.20 2.08; H18 -2.26 -0.56 3.61; Si(s) 0.13 -0.02 -1.77; Mo(s) 2.56 -0.81 -1.16; Mo(s) -0.70 2.41 -1.15; Si(s) -1.49 -1.62 -0.52; Si(s) 1.69 1.50 -0.33; Si(s) 0.97 -2.34 0.11; Si(s) -2.32 0.94 0.12"}, "run_times": ["a search for a fragment's poses with the learned potential PET-MAD (102 atoms): 1,200 s on 16 vCPUs (AMD EPYC).", "relaxations with a learned potential, and not DFT (102 atoms): 42 s on one shared H100.", "rev-vdW-DF2 relaxation of a slab, 7 runs (84 to 102 atoms): 23 to 318 s each on 16 vCPUs (AMD EPYC).", "rev-vdW-DF2 single point on a slab, with a search for lower electronic states, 4 runs (84 to 102 atoms): 16 to 346 s each on 16 vCPUs (AMD EPYC).", "r²SCAN+rVV10 single point on a slab, with a search for lower electronic states, 2 runs (84 to 102 atoms): 92 to 138 s each on 16 vCPUs (AMD EPYC).", "optB88-vdW single point on a slab, with a search for lower electronic states, 2 runs (84 to 102 atoms): 29 to 59 s each on 16 vCPUs (AMD EPYC).", "RPBE single point on a slab, with a search for lower electronic states, 2 runs (84 to 102 atoms): 41 s each on 16 vCPUs (AMD EPYC).", "rev-vdW-DF2 force constants of an adsorbate by finite differences in the DFT code, 3 runs (102 atoms): 728 to 871 s each on 16 vCPUs (AMD EPYC)."]}